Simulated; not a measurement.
{"formula": "Ti3NbGa", "space_group": "P2_1/m", "property": "plasma frequency and Fermi velocity", "method": {"name": "r²SCAN", "program": "The DFT code and BoltzTraP2 26.3.1", "known_error": "In our tests on 28 metals, its plasma frequencies missed the measured ones by 13% in the median and were mostly too high, most of all in the magnets Fe and FeSn, at 1.7 and 2.6 times the measured."}, "notes": ["BoltzTraP2 interpolated the bands from 2468 irreducible k-points. The sums over the Fermi surface are at 300 K, without spin–orbit coupling. The plasma frequency is Drude's, unscreened. All electrons are taken to have one mean free path λ, which isn't calculated. Correlations that make electrons heavier are left out.", "These are the figures of the magnetic order that is given, and can change much with that order.", "The remaining notes are on the crystal's structure and ground state.", "r²SCAN can give a metal moments that are too large, or that the real one lacks, and can choose the wrong order."], "values": {"plasma_frequency_eV": 2.28, "rms_fermi_velocity_1e5_m_per_s": 1.92, "resistivity_times_mean_free_path_1e-16_ohm_m2": 20.0, "lowest_plasma_frequency_eV": 2.08, "highest_plasma_frequency_eV": 2.44, "resistivity_times_mean_free_path_along_best_axis_1e-16_ohm_m2": 17.8, "resistivity_times_mean_free_path_along_worst_axis_1e-16_ohm_m2": 23.2, "spin_polarisation_of_current_percent": -11}, "structure": {"cell": {"a": 5.252, "b": 4.622, "c": 7.215, "beta": 105.45}, "sites": [["Ti", "2e", 0.0238, 0.25, 0.3739], ["Ti", "2e", 0.6557, 0.25, 0.5769], ["Ti", "2e", 0.843, 0.25, 0.9724], ["Nb", "2e", 0.2655, 0.25, 0.7804], ["Ga", "2e", 0.4266, 0.25, 0.1903]], "relaxed_in": "r²SCAN", "starting_structure": "a calculated one from the Alexandria database"}, "ground_state": {"method": "r²SCAN", "program": "dft", "energy_above_hull_meV_per_atom": 72, "magnetic_order": "ferromagnetic"}, "notes_on_the_results": {"notes": ["The plasma frequency is 2.44 eV along b, 2.29 at 6° from a and 2.08 at 6° from the normal to the ab plane, with a root mean square of 2.28.", "The resistivity times λ is 17.8 × 10⁻¹⁶ Ω m² along b, 19.6 at 3° from a and 23.2 at 3° from the normal to the ab plane, with a harmonic mean of 20.0.", "The mean plasma frequency is 1.52 eV for the majority spin and 1.69 eV for the minority spin, which add in squares. In these sums the two spins have 0.49 and 0.42 states per eV and atom, with root-mean-square velocities of 1.75 and 2.11 × 10⁵ m/s. With one relaxation time, the current's spin polarisation is 11%, in favour of the minority spin."]}, "run_times": {"this_property": ["r²SCAN single point with band energies, 11 runs (10 atoms, 560 k-points, spin-polarised): from 26 s (bands at 320 k-points) to 74 s (bands at 617 k-points) on 16 vCPUs, summing to 7.5 min.", "BoltzTraP2, band interpolation and Boltzmann transport, 4 runs (10 atoms): from 6 s (16 bands, 126 irreducible k-points) to 51 s (17 bands, 2,468 irreducible k-points) on 4 vCPUs (AMD EPYC), summing to 73 s.", "Together these used 2.1 vCPU-hours."]}}